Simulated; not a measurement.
{"material": "amorphous SiO₂/largely crystalline HfO₂ with an oxide layer of 75% Ta and 25% Ce", "family": "dipole layers between amorphous silica and largely crystalline hafnia", "design": {"dopant": "Ce", "codopant": "Ta", "share": 75}, "added_cations_1e14_per_cm2": {"Ce": 1.81, "Ta": 5.44}, "method": "Learned potentials made this structure. NEP89 quenched the two films, and PET-MAD relaxed them, and then, with every mass set to 25 u, melted the middle of the stack at 5000 K, held it at 3200 K for 4.5 ps, cooled it to 1400 K in 9 ps and then to 100 K, and relaxed it. r²SCAN at 500 eV (PAW, Γ point, dipole correction) then relaxed it for up to 12 steps, towards 0.12 eV/Å. Atoms tagged 0 stayed where the potentials put them, and those tagged 2 moved as one body. The undoped stacks' and crystalline oxides' values were calculated beforehand in the DFT code, with the same PAW files. A threshold shift is the vacuum step of a blank, which is the same stack with a layer of HfO₂, less this stack's.", "check_against_measurements": "This method missed its check: for six elements, differences between mean shifts were 0.32 V off, where 0.25 was allowed and predicting no change gives 0.44. That supports a large change's direction, and not its size. The other quantities are unchecked. No measured shift was compared for Ce.", "limits": "There is no silicon channel, gate metal or fixed charge, and the layer was put at the interface by hand. The potentials have no explicit long-range electrostatics. PET-MAD's energies favour large dipoles more than r²SCAN's do, so it probably exaggerates differences between layers. The slab's free faces can set its gap. The melt's height is fixed by an assumed volume for each oxide, which the added thickness mostly repeats.", "note": "This is one small glass. Its step scatters from glass to glass by 0.6 to 1.2 V, depending on the layer, so only the mean of many is a prediction. A state's shares are as the DFT code divides it among the atoms, and another division would give other shares.", "zero_of_the_shifts": "The blank only adds HfO₂ to HfO₂, which should shift nothing, yet its vacuum step lies 0.26 ± 0.05 V from that of the stack with no layer, for an unknown cause. So the zero of these shifts is unsure by about that much, and those from the blank were mostly more negative than the measured ones.", "threshold_shift_of_all_cells_V": {"mean": -0.377, "standard_error": 0.063, "cells": 125, "mean_from_the_stack_with_no_layer": -0.113}, "r2SCAN": {"vacuum_step_hafnia_less_silica_eV": -1.04, "slab_gap_eV": 1.332, "highest_filled_state_shares": {"O": 0.95, "Si": 0.0, "Hf": 0.04, "Ce": 0.0, "Ta": 0.0}, "lowest_empty_state_shares": {"O": 0.04, "Si": 0.0, "Hf": 0.0, "Ce": 0.96, "Ta": 0.0}, "threshold_shift_V": -0.587, "largest_force_left_eV_per_angstrom": 0.366, "dopants": {"Ce": {"effective_coordination_number": 4.62, "oxygen_bond_angstrom": 2.215, "share_of_its_oxygens_on_Si": 0.1, "share_of_its_oxygens_on_Hf": 0.6}, "Ta": {"effective_coordination_number": 5.11, "oxygen_bond_angstrom": 1.944, "share_of_its_oxygens_on_Si": 0.08, "share_of_its_oxygens_on_Hf": 0.6}}, "Si_O_Si_bridges": 46, "oxygens_on_one_Si": 4, "O_O_bonds": 0}, "structure_from_the_learned_potentials": {"cell_angstrom": [10.5, 10.5, 30.0], "elements": "O O O Si O Si Si Si O O O O O O Si O Si Si O O O O O O Si O Si O O Si Si Si O Si O O O Si Si O O O O O O O O Si O O O Si O Si O O O O O O Si O Si O Si O Si O Si O Si O O O O O O O Hf O O O O O O Hf Hf Hf O Hf O Hf O O Hf O O O O O O O O O O Hf O O Hf O O O O Hf O Hf Hf O O O O Hf O Hf O O Hf O O O Hf Hf O O Hf Hf Hf Hf O Hf Hf O O Hf O Ce O O Ta Ta O O O Ta O O Ta O O O O O O O O O O Ta Ce O Ta", "tags": "101000111111111001111000110001010101111100111011101011100000001001110000112112112122122211111222121211211222112211112222212112211111212222212221111111111111111111111111111", "positions_angstrom": [[5.785, 7.717, 11.548], [4.009, 0.845, 5.896], [2.168, 9.779, 12.418], [4.506, 9.771, 6.011], [3.148, 3.468, 6.363], [2.521, 4.906, 6.96], [3.479, 4.971, 9.924], [9.012, 2.991, 9.414], [5.219, 10.214, 12.39], [10.256, 6.052, 10.985], [0.551, 1.92, 14.648], [0.184, 9.511, 19.372], [2.416, 5.808, 10.806], [8.58, 7.227, 12.606], [5.143, 1.324, 12.215], [4.399, 2.02, 8.256], [7.486, 9.611, 6.202], [3.915, 2.001, 9.802], [3.6, 1.584, 12.707], [0.966, 1.408, 11.991], [7.686, 9.592, 12.022], [7.993, 0.663, 6.061], [10.472, 0.589, 6.446], [8.596, 8.468, 5.788], [6.186, 9.298, 11.494], [7.568, 6.192, 10.372], [9.773, 7.464, 6.344], [3.448, 8.718, 5.3], [9.188, 4.302, 8.473], [2.418, 0.773, 11.878], [3.411, 1.947, 6.959], [8.868, 6.901, 11.037], [0.634, 7.739, 5.454], [0.071, 2.725, 11.93], [2.069, 1.305, 7.617], [10.044, 9.311, 13.258], [7.615, 8.769, 14.502], [8.496, 8.773, 13.181], [1.21, 6.8, 11.172], [7.74, 3.032, 10.443], [2.666, 6.396, 6.252], [0.243, 10.16, 8.841], [9.179, 8.303, 10.226], [3.206, 3.406, 10.201], [1.309, 7.413, 12.688], [9.349, 5.873, 6.271], [5.974, 9.781, 9.956], [1.129, 8.924, 13.319], [1.236, 8.006, 10.065], [8.902, 1.745, 8.339], [2.909, 0.812, 10.311], [9.834, 4.478, 6.985], [4.98, 5.389, 10.408], [7.617, 2.982, 12.084], [10.343, 2.993, 10.344], [1.863, 9.152, 7.14], [10.144, 7.732, 7.921], [6.03, 9.548, 5.43], [9.42, 3.087, 6.18], [0.948, 4.583, 7.134], [9.185, 1.55, 6.739], [3.348, 5.159, 8.317], [5.998, 6.638, 10.334], [7.209, 9.273, 7.765], [2.166, 7.961, 6.026], [9.091, 2.47, 12.572], [10.453, 8.599, 9.256], [7.359, 4.422, 12.791], [1.078, 0.036, 7.501], [4.611, 9.432, 7.609], [5.838, 8.989, 8.563], [5.655, 7.423, 8.952], [3.0, 1.069, 20.137], [1.586, 9.199, 14.874], [1.645, 4.321, 24.648], [5.416, 2.761, 15.695], [5.486, 6.095, 19.12], [4.084, 0.812, 24.698], [9.908, 0.829, 19.287], [6.016, 4.312, 21.067], [1.68, 2.574, 22.691], [8.202, 0.756, 20.342], [1.644, 0.821, 24.644], [6.897, 7.815, 24.649], [3.0, 4.306, 20.581], [5.522, 4.315, 23.175], [0.274, 4.317, 23.172], [8.19, 6.064, 24.272], [2.906, 6.236, 18.718], [6.775, 2.475, 20.56], [5.904, 2.057, 18.719], [1.864, 5.951, 20.568], [2.766, 9.493, 18.694], [4.087, 4.314, 24.699], [5.522, 0.813, 23.176], [9.335, 0.817, 24.7], [3.413, 0.295, 16.66], [1.682, 9.565, 22.69], [8.392, 3.548, 20.043], [9.338, 4.316, 24.698], [2.84, 3.457, 14.78], [0.5, 7.723, 20.987], [9.653, 2.568, 22.882], [10.49, 3.428, 16.519], [0.493, 4.413, 21.051], [8.188, 9.564, 24.274], [9.658, 9.569, 22.885], [4.405, 2.564, 22.885], [6.941, 9.6, 20.458], [0.505, 2.549, 19.138], [6.932, 6.066, 22.689], [9.656, 6.066, 22.879], [8.198, 9.105, 18.496], [1.858, 2.732, 20.632], [5.707, 7.829, 20.937], [6.876, 6.17, 20.603], [8.187, 2.566, 24.275], [4.407, 9.563, 22.882], [6.933, 9.56, 22.691], [6.896, 4.318, 24.645], [1.646, 7.814, 24.642], [6.905, 2.056, 16.868], [1.683, 6.062, 22.686], [9.581, 7.789, 19.318], [8.23, 7.872, 20.791], [4.407, 6.063, 22.882], [0.271, 0.819, 23.175], [5.79, 0.767, 21.136], [5.318, 9.709, 19.168], [3.456, 2.769, 17.763], [1.815, 9.509, 20.566], [4.153, 0.813, 18.517], [9.338, 7.814, 24.695], [0.559, 0.826, 21.068], [0.274, 7.815, 23.17], [5.525, 7.813, 23.175], [2.938, 6.063, 24.271], [2.937, 2.565, 24.273], [4.087, 7.813, 24.699], [4.32, 7.9, 18.985], [2.938, 9.562, 24.273], [6.93, 2.564, 22.692], [6.894, 0.814, 24.645], [7.441, 9.059, 16.476], [4.927, 5.321, 16.514], [9.551, 4.13, 18.513], [7.384, 4.228, 17.129], [5.857, 7.868, 17.364], [6.505, 6.013, 17.429], [9.824, 1.465, 16.016], [5.245, 1.838, 10.679], [8.255, 2.422, 15.328], [10.01, 5.154, 14.598], [1.959, 9.651, 16.697], [1.801, 5.286, 16.051], [3.077, 7.911, 16.839], [3.959, 3.692, 16.261], [7.724, 6.688, 16.13], [0.511, 8.1, 17.224], [9.03, 10.308, 15.97], [0.83, 3.842, 12.836], [6.482, 2.025, 12.787], [3.041, 7.846, 20.643], [6.358, 0.186, 16.669], [0.405, 6.09, 18.832], [8.092, 6.156, 18.871], [8.806, 1.832, 17.814], [0.946, 3.831, 14.776], [8.053, 4.812, 14.755], [0.68, 0.519, 17.254], [1.732, 6.65, 17.299]]}, "structure_after_r2SCAN": {"cell_angstrom": [10.5, 10.5, 30.0], "elements": "O O O Si O Si Si Si O O O O O O Si O Si Si O O O O O O Si O Si O O Si Si Si O Si O O O Si Si O O O O O O O O Si O O O Si O Si O O O O O O Si O Si O Si O Si O Si O Si O O O O O O O Hf O O O O O O Hf Hf Hf O Hf O Hf O O Hf O O O O O O O O O O Hf O O Hf O O O O Hf O Hf Hf O O O O Hf O Hf O O Hf O O O Hf Hf O O Hf Hf Hf Hf O Hf Hf O O Hf O Ce O O Ta Ta O O O Ta O O Ta O O O O O O O O O O Ta Ce O Ta", "tags": "101000111111111001111000110001010101111100111011101011100000001001110000112112112122122211111222121211211222112211112222212112211111212222212221111111111111111111111111111", "positions_angstrom": [[5.803, 7.736, 11.557], [4.009, 0.845, 5.896], [2.274, 9.717, 12.305], [4.506, 9.771, 6.011], [3.148, 3.468, 6.363], [2.521, 4.906, 6.96], [3.503, 4.955, 9.919], [9.03, 2.989, 9.412], [5.345, 10.261, 12.425], [10.274, 6.023, 10.968], [1.083, 1.853, 14.645], [0.746, 9.468, 19.257], [2.423, 5.77, 10.794], [8.676, 7.225, 12.621], [5.216, 1.363, 12.211], [4.399, 2.02, 8.256], [7.486, 9.611, 6.202], [3.973, 1.996, 9.802], [3.657, 1.559, 12.662], [1.073, 1.369, 11.954], [7.751, 9.567, 11.952], [7.993, 0.663, 6.061], [10.472, 0.589, 6.446], [8.596, 8.468, 5.788], [6.227, 9.31, 11.485], [7.569, 6.196, 10.41], [9.773, 7.464, 6.344], [3.448, 8.718, 5.3], [9.188, 4.302, 8.473], [2.516, 0.725, 11.822], [3.411, 1.947, 6.959], [8.896, 6.887, 11.03], [0.634, 7.739, 5.454], [0.085, 2.601, 11.892], [2.069, 1.305, 7.617], [10.137, 9.345, 13.124], [7.754, 8.873, 14.463], [8.594, 8.809, 13.115], [1.229, 6.777, 11.133], [7.786, 3.064, 10.467], [2.666, 6.396, 6.252], [0.243, 10.16, 8.841], [9.202, 8.283, 10.223], [3.258, 3.392, 10.218], [1.35, 7.394, 12.638], [9.349, 5.873, 6.271], [5.966, 9.781, 9.955], [1.208, 8.919, 13.219], [1.253, 7.98, 10.027], [8.902, 1.745, 8.339], [2.989, 0.781, 10.26], [9.834, 4.478, 6.985], [4.991, 5.401, 10.414], [7.75, 2.94, 12.11], [10.38, 2.966, 10.325], [1.863, 9.152, 7.14], [10.144, 7.732, 7.921], [6.03, 9.548, 5.43], [9.42, 3.087, 6.18], [0.948, 4.583, 7.134], [9.185, 1.55, 6.739], [3.348, 5.159, 8.317], [6.002, 6.654, 10.343], [7.209, 9.273, 7.765], [2.166, 7.961, 6.026], [9.133, 2.158, 12.456], [10.464, 8.596, 9.246], [7.853, 4.384, 12.856], [1.078, 0.036, 7.501], [4.611, 9.432, 7.609], [5.838, 8.989, 8.563], [5.655, 7.423, 8.952], [3.51, 0.908, 19.839], [1.642, 9.25, 14.756], [2.215, 4.239, 24.438], [5.825, 2.777, 15.524], [6.142, 5.957, 18.97], [4.654, 0.73, 24.488], [10.432, 0.76, 19.087], [6.434, 4.216, 20.905], [2.25, 2.492, 22.482], [8.747, 0.793, 20.169], [2.214, 0.739, 24.435], [7.467, 7.734, 24.439], [3.517, 4.227, 20.244], [6.092, 4.233, 22.965], [0.843, 4.236, 22.963], [8.76, 5.982, 24.063], [3.479, 6.404, 18.531], [7.265, 2.436, 20.365], [6.378, 2.085, 18.548], [2.406, 5.879, 20.386], [3.384, 9.251, 18.433], [4.657, 4.232, 24.489], [6.091, 0.731, 22.966], [9.904, 0.735, 24.491], [3.758, 0.152, 16.4], [2.252, 9.484, 22.481], [8.712, 3.918, 19.957], [9.907, 4.234, 24.488], [3.299, 3.504, 14.479], [1.054, 7.588, 20.753], [10.223, 2.487, 22.673], [10.726, 3.488, 16.264], [1.05, 4.317, 20.85], [8.758, 9.482, 24.064], [10.228, 9.487, 22.675], [4.975, 2.482, 22.675], [7.557, 9.545, 20.288], [0.978, 2.517, 18.939], [7.502, 5.985, 22.479], [10.226, 5.984, 22.669], [8.721, 9.15, 18.368], [2.409, 2.634, 20.394], [6.322, 7.701, 20.751], [7.585, 5.924, 20.38], [8.757, 2.484, 24.066], [4.976, 9.481, 22.673], [7.503, 9.478, 22.482], [7.466, 4.236, 24.435], [2.216, 7.733, 24.432], [7.308, 2.148, 16.666], [2.252, 5.981, 22.476], [10.187, 7.72, 19.108], [8.813, 7.755, 20.57], [4.977, 5.982, 22.672], [0.84, 0.738, 22.965], [6.352, 0.722, 20.934], [5.904, 9.639, 19.055], [3.923, 2.578, 17.514], [2.436, 9.505, 20.34], [4.716, 0.631, 18.16], [9.908, 7.732, 24.485], [1.126, 0.793, 20.854], [0.843, 7.733, 22.96], [6.095, 7.731, 22.966], [3.507, 5.981, 24.061], [3.506, 2.484, 24.064], [4.656, 7.731, 24.489], [5.017, 7.792, 19.125], [3.508, 9.48, 24.063], [7.5, 2.482, 22.482], [7.463, 0.733, 24.435], [7.73, 9.146, 16.428], [5.365, 5.249, 16.44], [10.06, 4.137, 18.39], [7.906, 4.215, 16.884], [6.3, 7.803, 17.233], [6.975, 5.96, 17.201], [10.206, 1.416, 15.896], [5.314, 1.828, 10.66], [8.673, 2.316, 15.138], [10.878, 5.488, 14.754], [2.312, 9.51, 16.511], [2.462, 4.834, 16.288], [3.283, 7.755, 16.168], [4.325, 3.673, 16.101], [8.152, 6.634, 15.829], [0.977, 7.966, 17.238], [9.347, 10.29, 15.868], [0.666, 3.776, 12.884], [6.49, 2.165, 12.796], [3.619, 7.814, 20.614], [6.595, 0.244, 16.657], [0.966, 5.915, 18.675], [8.701, 6.18, 18.525], [9.242, 1.856, 17.678], [1.432, 3.766, 14.697], [8.89, 4.949, 14.616], [1.044, 0.423, 17.132], [2.291, 6.529, 17.111]]}, "run_times": ["melt and quench of 2 cells with the learned potential PET-MAD, 64 runs (171 atoms): 2,213 to 5,624 s each on 4 vCPUs (AMD EPYC, Intel Xeon).", "r²SCAN relaxation, 128 runs (171 atoms): 453 to 12,162 s each on 16 vCPUs (AMD EPYC, Intel Xeon).", "HSE06 single point, 4 runs (171 atoms): 829 to 1,451 s each on 16 vCPUs (Intel Xeon)."]}